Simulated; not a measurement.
{"formula": "Na3CrPu3S8", "space_group": "R-3m", "property": "band gap", "method": {"name": "HSE06, without phonons or spin–orbit coupling", "program": "The DFT code, with its own PAW data", "known_error": "We have no test on such magnets, and in our tests on four magnetic dioxides of actinides HSE06 missed the measured gap by 0.3 eV on average."}, "notes": ["HSE06 can open a false gap in a magnetic chalcogenide, pnictide or intermetallic compound of V, Cr, Fe, Co or Ni that is really a metal, or make a real gap far too wide: in one of our tests three times the measured one.", "HSE06 with spin–orbit coupling isn't set up here for magnets.", "Spin–orbit coupling, which is left out, splits a partly filled f shell, and may change this gap markedly.", "The remaining notes are on the crystal's structure and ground state.", "A partly filled 5f shell has several states in r²SCAN, and a calculation can end in one that is up to 0.1 eV per atom above the lowest, with another gap and another ranking of the magnetic orders.", "Without a U, r²SCAN can turn an insulating sulfide or selenide with moments into a metal, as r²SCAN did GaV₄S₈ in our tests, though most such metals had no gap in HSE06 either.", "r²SCAN can give a metal moments that are too large, or that the real one lacks, and can choose the wrong order."], "caution": "The crystal's structure or ground state is in some doubt; see the notes after the results.", "structure": {"cell": {"a": 7.888, "c": 19.882}, "sites": [["Na", "9d", 0.5, 0, 0.5], ["Cr", "3a", 0, 0, 0], ["Pu", "9e", 0.5, 0, 0], ["S", "6c", 0, 0, 0.255], ["S", "18h", 0.1518, 0.8482, 0.0695]], "relaxed_in": "r²SCAN", "starting_structure": "a calculated one from the Alexandria database"}, "values": {"band_gap_eV": 0.52, "gap_type": null, "least_direct_gap_eV": null, "band_gap_with_spin_orbit_eV": null}, "ground_state": {"method": "r²SCAN", "program": "dft", "energy_above_hull_meV_per_atom": 25, "band_gap_eV": 0.0, "band_gap_with_spin_orbit_eV": 0.0, "magnetic_order": "ferromagnetic", "kind_of_order_is_decided_in_this_method": false}, "notes_on_the_results": {"notes": ["By itself the majority spin has a gap of 0.52 eV, and the minority spin one of 3.58.", "The band edges were sought over the whole zone, but the least direct gap wasn't.", "HSE06's state is the lowest that the DFT code found in a search among other orbitals, spin states and valences, in the ground state's cell and magnetic order.", "It lies 3.0 meV per atom below the state that HSE06 reaches without a search, which has no gap.", "That search began from unequal moments on like atoms, after one from the ground state's moments had ended higher.", "Atoms of Pu whose moments are alike in size in r²SCAN, at about 4.52 μB, have from 4.41 to 4.81 μB in it.", "Its electrons have less symmetry than the structure, which wasn't relaxed in that state.", "A distortion would probably widen the gap.", "Another start gave a gap of 0.11 eV on the k-mesh, and ended only 1.0 meV per atom higher, so the result hangs on a very small difference in energy.", "The search can miss a lower state, and doesn't try orders of the charges or orbitals that need a larger cell.", "The gap is from a k-mesh of 50 points, and changes by under 1% on one of 147.", "The structure was relaxed as a metal's, since r²SCAN leaves it no gap.", "The remaining notes are on the crystal's structure and ground state.", "The ground state's moments on plutonium are the spins alone, without the orbital moments that spin–orbit coupling brings. The real moments on plutonium, and their order, may be quite different, or they may vanish.", "The magnetic order is undecided, since the lowest states are too close to rank with confidence.", "The Cr ions lie on a symmetry axis and, by a rough count from the net moment, may have their d level partly filled, and no run started from a Jahn–Teller distortion that alternates from ion to ion. So r²SCAN could have missed a gap that needs such a distortion, or an order of the orbitals or charges.", "The ground state's Fermi level lies about 0.3 eV above a gap of about 0.3 eV, with 2 electrons between them for every 15 atoms, and less than 0.1 eV below a gap of about 0.4 eV, with 1 hole between them for every 15 atoms. r²SCAN puts the filled 5f levels of plutonium too high and the empty ones too low, which can close a gap, and then makes its magnetic order unreliable."]}, "run_times": {"this_property": ["HSE06 single point (15 atoms, 50 k-points, spin-polarised): 80 s on 16 vCPUs (Intel Xeon).", "HSE06 first search for a lower state of the electrons (15 atoms, 50 k-points, spin-polarised): 56 min on 16 vCPUs (Intel Xeon).", "HSE06 single point from unequal moments, 2 runs (15 atoms, 50 k-points, spin-polarised): 68 s to 2.2 min each on 16 vCPUs (Intel Xeon).", "HSE06 search for a lower state of the electrons (15 atoms, 50 k-points, spin-polarised): 35 min on 16 vCPUs (Intel Xeon).", "HSE06 single point with a search for the band edges (15 atoms, 50 k-points, spin-polarised): 44 s on 16 vCPUs (Intel Xeon).", "HSE06 single point with a search for the band edges, on a denser k-mesh (15 atoms, 147 k-points, spin-polarised): 2.2 min on 16 vCPUs (Intel Xeon).", "Together these used 26 vCPU-hours."]}}